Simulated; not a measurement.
{"formula": "PbIn2Cl4", "space_group": "Pbam", "property": "orbital make-up of the electronic states", "method": {"name": "r²SCAN+rVV10, with Löwdin's projections of the states", "program": "our DFT code", "known_error": "In our tests on 61 crystals, our DFT code and VASP agreed within 0.05 eV on a centre and 1 point on a share nine times in ten, but another choice of orbitals often changes a share by 10 to 60% of itself, and typically moves a centre by 0.1 eV, or by 0.3 for an early metal's d and 0.7 for a metal's p."}, "notes": ["Our DFT code projects the states on free atoms' orbitals, made orthogonal by Löwdin's method, and our own script averages over energy, so counts and shares are approximate.", "A shell's centre is the mean energy of the middle 80% of its filled states, over all its element's atoms, and its marks are the means around their 10% and 90% points. Its count includes its share of the bonds, so a formally empty shell has one too.", "Energies are from the valence-band top, and states are counted down to −17 eV. A shell may have gaps between its marks, so its centre is a mean and needn't be a level. Weight in a distant band can pull a mark far out, and the centre too.", "The shares of the highest filled and the lowest empty state are means over any states that are degenerate with them. Those within 0.3 eV can differ, since a flatter band nearby can outweigh that state.", "The rest of the states lies in shells that aren't named, such as most elements' outer s, or in no orbital, as between the atoms.", "These states are calculated without spin–orbit coupling, which would split In 5p and Pb 6p.", "The remaining notes are on the crystal's structure and ground state.", "Without spin–orbit coupling, the gap in r²SCAN+rVV10 of a halide of Tl or Pb is typically about 10% too narrow.", "With spin–orbit coupling a gap in r²SCAN+rVV10 is usually too narrow, so it needn't be nearer the real one than the gap without."], "structure": {"cell": {"a": 8.245, "b": 12.388, "c": 4.309}, "sites": [["Pb", "2a", 0, 0, 0], ["In", "4h", 0.0724, 0.3165, 0.5], ["Cl", "4g", 0.1392, 0.7882, 0], ["Cl", "4h", 0.2022, 0.0793, 0.5]], "relaxed_in": "r²SCAN+rVV10", "starting_structure": "a calculated one from the Alexandria database"}, "values": {"filled_shells": {"Pb 6s": {"electrons_per_atom": 2.0, "centre_eV": -6.9, "lower_mark_eV": -8.5, "upper_mark_eV": -1.3}, "Pb 6p": {"electrons_per_atom": 1.2, "centre_eV": null, "lower_mark_eV": null, "upper_mark_eV": -2.9}, "In 5s": {"electrons_per_atom": 1.9, "centre_eV": -2.4, "lower_mark_eV": -4.9, "upper_mark_eV": -0.5}, "In 5p": {"electrons_per_atom": 0.8, "centre_eV": null, "lower_mark_eV": null, "upper_mark_eV": -1.3}, "Cl 3p": {"electrons_per_atom": 5.4, "centre_eV": -3.02, "lower_mark_eV": -4.5, "upper_mark_eV": -1.5}}, "shares_within_0.3_eV_of_the_valence_band_top_percent": {"In 5s": 54, "Cl 3p": 38, "In 5p": 6, "the rest": 1}, "shares_within_0.3_eV_of_the_conduction_band_bottom_percent": {"In 5p": 51, "Pb 6p": 30, "Cl 3p": 5, "In 5s": 1, "the rest": 12}, "shares_of_the_highest_filled_state_percent": {"In 5s": 62, "Cl 3p": 35, "In 5p": 3, "the rest": 1}, "shares_of_the_lowest_empty_state_percent": {"In 5p": 70, "Pb 6p": 16, "the rest": 14}}, "ground_state": {"method": "r²SCAN+rVV10", "program": "our DFT code", "energy_above_hull_meV_per_atom": 57, "magnetic_order": "none"}, "notes_on_the_results": {"notes": ["Part of Pb 6p lies far down, among the s bands, which pull its lower mark down to −15.3 eV, and can pull its centre too, which comes out at −5.30 eV, so neither is given as a value.", "Part of In 5p lies far down, among the s bands, which pull its lower mark down to −15.3 eV, and can pull its centre too, which comes out at −5.15 eV, so neither is given as a value."]}, "run_times": {"this_property": ["Our DFT code, r²SCAN+rVV10 single point with density of states (14 atoms, 54 k-points, 455-point k-mesh for the density of states): 37 s on 16 vCPUs (Intel Xeon)."]}}